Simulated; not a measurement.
{"formula": "Ba2Al2Ge2P", "space_group": "C2/m", "property": "electric field gradients and quadrupole couplings", "method": {"name": "r²SCAN", "program": "dft", "known_error": "In our tests on 74 crystals, 83 quadrupole couplings of various elements lay typically 10% from the measured ones, and within 25% four times in five, though small ones can be far off."}, "notes": ["The gradients are for atoms at rest. Vzz is the tensor's principal value of largest size. A coupling is the size of eQVzz/h, for the isotope's tabulated quadrupole moment Q (Stone, IAEA, INDC(NDS)-0833, 2021)."], "caution": "Some of these results are doubtful; see the notes after them.", "structure": {"cell": {"a": 13.088, "b": 4.285, "c": 8.112, "beta": 124.24}, "sites": [["Ba", "4i", 0.4405, 0, 0.6772], ["Al", "4i", 0.2012, 0, 0.0695], ["Ge", "4i", 0.1837, 0, 0.7312], ["P", "2a", 0, 0, 0]], "relaxed_in": "r²SCAN", "starting_structure": "a calculated one from the Alexandria database"}, "values": {"sites": {"Ba": {"Vzz_1e21_V_per_m2": 8.97, "asymmetry": 0.06, "isotope": "137Ba", "quadrupole_coupling_size_MHz": 51.2, "highest_NQR_line_MHz": 25.6}, "Al": {"Vzz_1e21_V_per_m2": 0.4, "asymmetry": 0.03, "Vzz_axis": "towards a neighbouring P", "isotope": "27Al", "quadrupole_coupling_size_MHz": 1.43, "highest_NQR_line_MHz": 0.427}, "Ge": {"Vzz_1e21_V_per_m2": -4.26, "asymmetry": 0.86, "isotope": "73Ge", "quadrupole_coupling_size_MHz": 20.2, "highest_NQR_line_MHz": 3.15}, "P": {"Vzz_1e21_V_per_m2": 5.14, "asymmetry": 0.2}}}, "ground_state": {"method": "r²SCAN", "program": "dft", "energy_above_hull_meV_per_atom": 88, "magnetic_order": "none"}, "notes_on_the_results": {"notes": ["By Löwdin's projections, Al's p orbital along the axis of Vzz holds 0.59 electrons, and the two across it 0.65 each on average. These counts move charge from anions to cations, so they compare only between sites with like neighbours, and to about 0.03 electron. In our tests an imbalance of under 0.2 electron followed the gradient poorly.", "At Ba, Ge and P, a coarser mesh of k-points may change the gradient by up to a quarter, or by 0.04 × 10²¹ V/m² where it is small.", "Where the asymmetry is near 1, Vzz's sign and axis say little."]}, "run_times": {"this_property": ["r²SCAN single point with electric field gradients, 2 runs (7 atoms): 9 s (1,080 k-points) and 19 s (2,304 k-points) on 16 vCPUs (AMD EPYC).", "r²SCAN single point (7 atoms, 480 k-points): 10 s on 16 vCPUs (AMD EPYC).", "Together these used 10 vCPU-minutes."]}}